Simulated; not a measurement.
{"formula": "Ni2RhPd", "space_group": "P4/mmm", "property": "magnetocrystalline anisotropy and orbital moments", "method": {"name": "r²SCAN with spin–orbit coupling, in the projected form, by second variation, summed by tetrahedra", "program": "dft", "known_error": "On 20 ferromagnetic metals in our tests, given their measured structures and orders, it had the measured easy direction for 16 and the anisotropy constant within a factor of two for 10, but another order can reverse its sign. r²SCAN has no unique form for spins that can tilt. On 60 random magnets with small cells, in the DFT code but with smearing, older PAW data and coarser k-meshes, the spin–orbit part in its multicollinear form, which we trust less, differed from the projected form's by a median of 21%, and had the other sign for 6. In the projected form, second variation came within 10% of self-consistent runs for 56 of the 58 of those that had both."}, "notes": ["The anisotropy field is 2K/M, the magnetic hardness is √(K/μ₀M²), and the bound on the energy product is for a coercivity as large as that field.", "The anisotropy is for 0 K, and includes the dipolar energy. We haven't tested the orbital moments against measurements.", "The remaining notes are on the crystal's structure and ground state.", "r²SCAN can give a metal moments that are too large, or that the real one lacks, and can choose the wrong order."], "caution": "The crystal's structure or ground state is in some doubt; see the notes after the results.", "values": {"anisotropy_constant_MJ_per_m3": 1.54, "anisotropy_energy_meV_per_magnetic_atom": 0.16, "easy_axis": "c", "direction_is_clear_of_the_k_point_error": true, "anisotropy_field_T": 5.5, "magnetic_hardness_parameter": 1.96, "bound_on_the_energy_product_kJ_per_m3": 100, "spin_magnetisation_T": 0.71, "orbital_moments_μB": {"spins along c": {"Ni": 0.072, "Rh": 0.069, "Pd": 0.034}, "spins along a": {"Ni": 0.063, "Rh": 0.072, "Pd": 0.03}}}, "structure": {"cell": {"a": 2.651, "c": 7.206}, "sites": [["Ni", "2g", 0, 0, 0.2443], ["Rh", "1c", 0.5, 0.5, 0], ["Pd", "1d", 0.5, 0.5, 0.5]], "relaxed_in": "r²SCAN", "starting_structure": "a calculated one from the Alexandria database"}, "ground_state": {"method": "r²SCAN", "program": "dft", "energy_above_hull_meV_per_atom": 29, "magnetic_order": "ferromagnetic"}, "notes_on_the_results": {"notes": ["Spin–orbit coupling is added to the collinear state by second variation. In r²SCAN the spin moments within atomic spheres are Ni 0.99, Rh 0.97, Pd 0.32 μB. The magnetic atoms are taken to be those of Ni and Rh.", "The easy axis is c. Spins at right angles to it, along a, cost 0.162 meV per magnetic atom more, so K = 1.54 MJ/m³, to within about 0.04 from the k-points and how they are summed.", "In meV per magnetic atom, the energy along a less that along c is made of +0.159 from spin–orbit coupling in second variation with smearing, +0.005 from removing the smearing and −0.002 from the dipolar fields between the atoms (without a sample's shape). Half the change in each element's spin–orbit energy is Ni −0.125, Rh +0.187, Pd +0.093. That splits what two elements cause together equally between them, and would add up to the first part if second order were exact.", "Orbital moments are means over a site's atoms, projected on orthogonalised (Löwdin) atomic orbitals, in second variation, and positive where parallel to the atom's spin.", "The dipolar part is summed over the spin density of the run without spin–orbit coupling. It leaves out each atom's field on itself, taking an atom to be all the points that lie nearest to it.", "In its projected form, r²SCAN sees the spin density only along the direction that is being tested, so a tilt of the spins away from that direction has no exchange field.", "The finest k-mesh has 26,460 points. The directions' energies are summed on it by tetrahedra, which have no smearing but converge more slowly with the k-mesh. The density, the spin and orbital moments and the elements' shares have a Gaussian smearing of 0.1 eV. The PAW data and the cutoff, of 528 eV, are the defaults of the DFT code.", "The remaining notes are on the crystal's structure and ground state.", "The ground state leaves out spin–orbit coupling, which is strong on Rh, and can change or remove the moments, and with them the order and any gap."]}, "run_times": {"this_property": ["r²SCAN single point (4 atoms, 980 k-points, spin-polarised): 31 s on 4 vCPUs (Intel Xeon).", "NumPy and SciPy, dipolar sum over the spin density: 3 s on 4 vCPUs (Intel Xeon).", "r²SCAN single point with force-theorem magnetic anisotropy, continued from the converged state, 2 runs (4 atoms, 980 k-points, spin-polarised): 3.4 min (7,840-point k-mesh for the non-self-consistent bands) and 7.7 min (26,460-point k-mesh for the non-self-consistent bands) on 4 vCPUs (Intel Xeon).", "Together these used 47 vCPU-minutes."]}}